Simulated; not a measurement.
{"formula": "Rb3KCu2F9", "space_group": "P-3m1", "property": "effective masses", "method": {"name": "r²SCAN without spin–orbit coupling or phonons, as the bare bands' conductivity masses, averaged over each edge's carriers at 300 K", "program": "The DFT code and BoltzTraP2 26.3.1"}, "notes": ["A carrier's mass is the harmonic mean over directions.", "The distance to the next band is the least at one k-point, among the states within 0.1 eV of the edge.", "The masses are averaged over magnetic domains.", "The moments are held in their order, which a real crystal may have lost at 300 K. Another order, even of nearly the same energy, can halve or double a heavy mass.", "Values are capped at 50 mₑ. A heavier mass is only rough, and the interpolation's noise can make it far too light.", "The remaining notes are on the crystal's structure and ground state.", "r²SCAN can choose the wrong magnetic order, or give one to a crystal that really has none."], "caution": "Some of these results are doubtful; see the notes after them.", "values": {"electron_mass_mₑ": 43, "electron_masses_by_direction_mₑ": {"in the ab plane": 29, "along c": "over 50"}, "electron_density_of_states_mass_mₑ": 15, "effective_density_of_conduction_states_at_300_K_per_cm3": 1.4e+21, "distance_to_the_next_conduction_band_of_its_spin_eV": 0.1, "hole_mass_mₑ": 44, "hole_masses_by_direction_mₑ": {"in the ab plane": 39, "along c": "over 50"}, "hole_density_of_states_mass_mₑ": 18, "effective_density_of_valence_states_at_300_K_per_cm3": 1.9e+21, "distance_to_the_next_valence_band_of_its_spin_eV": 0.96}, "structure": {"cell": {"a": 5.946, "c": 7.593}, "sites": [["Rb", "1a", 0, 0, 0], ["Rb", "2d", "1/3", "2/3", 0.3311], ["K", "1b", 0, 0, 0.5], ["Cu", "2d", "1/3", "2/3", 0.8552], ["F", "3e", 0.5, 0, 0], ["F", "6i", 0.1829, 0.8171, 0.7099]], "relaxed_in": "r²SCAN", "starting_structure": "a calculated one from the Alexandria database"}, "ground_state": {"method": "r²SCAN", "program": "dft", "energy_above_hull_meV_per_atom": 29, "magnetic_order": "antiferromagnetic"}, "notes_on_the_results": {"notes": ["Electrons: 29.1 mₑ in the ab plane and 900 along c, with a harmonic mean of 42.9. Their density-of-states mass, with all bands and valleys, is 14.9 mₑ. At the edge's own wavevector, the next band of its spin lies 0.33 eV higher. Among the states within 0.1 eV of the edge, that vertical distance falls to about 0.10 eV.", "Holes: 38.7 mₑ in the ab plane and 63 along c, with a harmonic mean of 44.4. Their density-of-states mass, with all bands and valleys, is 18.2 mₑ. At the edge's own wavevector, the next band of its spin lies 1.05 eV lower. Among the states within 0.1 eV of the edge, that vertical distance falls to about 0.96 eV.", "The real crystal may be a metal, without these band edges.", "The magnetic cell is twice as large as the crystal's primitive cell. That folds the bands, so the next band can be the same one, brought from another wavevector.", "The remaining notes are on the crystal's structure and ground state.", "In its magnetic order, a distortion strains the crystal by up to 2.0% and shifts atoms by up to 0.05 Å, which is averaged out in the structure that is given.", "Without a U, the gap in r²SCAN of a compound with moments on an open d shell can be several times too narrow."], "on_the_method": {"known_error": "We have no test on magnets or on bands as narrow as its electrons' and holes', whose masses depend strongly on the functional, and whose real carriers often hop as small polarons."}}, "run_times": {"this_property": ["r²SCAN single point with band energies, 5 runs (30 atoms, 80 k-points, spin-polarised): from 39 s (bands at 1 k-point) to 4.3 min (bands at 320 k-points) on 16 vCPUs, summing to 9.1 min.", "BoltzTraP2, band interpolation and Boltzmann transport (30 atoms, 8 bands, 54 irreducible k-points): 3 s on 4 vCPUs (Intel Xeon).", "Together these used 2.4 vCPU-hours."]}}